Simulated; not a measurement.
{"formula": "KMnF3", "space_group": "Pnma", "property": "infrared spectrum", "method": {"name": "r²SCAN+U (U = 1.7 eV on Mn), from the harmonic vibrations at Γ and the Born charges, with those charges from Berry phases, and with the electronic permittivity in HSE06", "program": "dft", "known_error": "In our tests of r²SCAN on 200 measured infrared and Raman lines of 41 crystals, half of the frequencies were within 1.6% and nine in ten within 7%, soft ones worst, but no intensity was compared with a measurement; none of those tests was on a magnet."}, "notes": ["In our tests HSE06's electronic permittivity was 5% below the measured one in MnO, and 7 to 25% below PBEsol+U's in four oxides.", "By symmetry, the optical modes are 7Ag + 5B1g + 7B2g + 5B3g, seen in Raman spectra alone; 9B1u + 7B2u + 9B3u, seen in infrared spectra alone; and 8Au, seen in neither.", "Only a few kinds of bond are examined in naming a mode's motion, so it may also stretch others.", "The lines are at their harmonic, transverse frequencies. Stability away from Γ wasn't calculated. Intensities are areas, averaged over directions and for a mole of the formula as it's written. A relative one has the largest as 100, and is null where symmetry forbids the line. Brackets give the direction of the field that is absorbed. Only the main shares of the kinetic energy are given.", "The remaining notes are on the crystal's structure and ground state.", "In our tests on five chlorides and bromides, the gap in r²SCAN with a U was up to 1.5 eV too narrow. We have tested no fluoride, whose gap may be several eV too narrow.", "r²SCAN+U can choose the wrong magnetic order, or give one to a crystal that really has none."], "caution": "Some of these results are doubtful; see the notes after them.", "structure": {"cell": {"a": 5.906, "b": 8.368, "c": 5.929}, "sites": [["K", "4c", 0.0136, 0.25, 0.4979], ["Mn", "4a", 0, 0, 0], ["F", "4c", 0.4954, 0.25, 0.5436], ["F", "8d", 0.2277, 0.5224, 0.7277]], "relaxed_in": "r²SCAN+U (U = 1.7 eV on Mn)", "starting_structure": "a calculated one from the Materials Project"}, "values": {"infrared_active_lines": 25, "strongest_line_cm-1": 398, "its_intensity_km_per_mol": 185, "total_intensity_km_per_mol": 1098, "highest_polar_longitudinal_frequency_cm-1": 491, "lines": [{"frequency_cm-1": 42, "symmetry": "B2g", "relative_intensity": null, "raman_active": true, "kinetic_energy": "F 97%"}, {"frequency_cm-1": 47, "symmetry": "Ag", "relative_intensity": null, "raman_active": true, "kinetic_energy": "F 94%"}, {"frequency_cm-1": 58, "symmetry": "B1g", "relative_intensity": null, "raman_active": true, "kinetic_energy": "F 97%"}, {"frequency_cm-1": 72, "symmetry": "Au", "relative_intensity": null, "raman_active": false, "kinetic_energy": "F 38%, K 37%, Mn 25%"}, {"frequency_cm-1": 72, "symmetry": "Ag", "relative_intensity": null, "raman_active": true, "kinetic_energy": "K 55%, F 45%"}, {"frequency_cm-1": 83, "symmetry": "B2u (∥ b)", "relative_intensity": 3, "raman_active": false, "kinetic_energy": "F 55%, Mn 42%"}, {"frequency_cm-1": 89, "symmetry": "B1u (∥ c)", "relative_intensity": 5, "raman_active": false, "kinetic_energy": "K 81%"}, {"frequency_cm-1": 96, "symmetry": "B2g", "relative_intensity": null, "raman_active": true, "kinetic_energy": "K 95%"}, {"frequency_cm-1": 97, "symmetry": "B3u (∥ a)", "relative_intensity": 17, "raman_active": false, "kinetic_energy": "K 75%, F 17%"}, {"frequency_cm-1": 98, "symmetry": "Au", "relative_intensity": null, "raman_active": false, "kinetic_energy": "K 46%, F 34%, Mn 20%"}, {"frequency_cm-1": 111, "symmetry": "B3u (∥ a)", "relative_intensity": 20, "raman_active": false, "kinetic_energy": "F 52%, K 43%"}, {"frequency_cm-1": 117, "symmetry": "Ag", "relative_intensity": null, "raman_active": true, "kinetic_energy": "F 55%, K 45%"}, {"frequency_cm-1": 118, "symmetry": "B3g", "relative_intensity": null, "raman_active": true, "kinetic_energy": "K 91%"}, {"frequency_cm-1": 119, "symmetry": "B2u (∥ b)", "relative_intensity": 34, "raman_active": false, "kinetic_energy": "K 66%, F 19%"}, {"frequency_cm-1": 122, "symmetry": "B1u (∥ c)", "relative_intensity": 20, "raman_active": false, "kinetic_energy": "F 50%, K 44%"}, {"frequency_cm-1": 123, "symmetry": "B2g", "relative_intensity": null, "raman_active": true, "kinetic_energy": "K 93%"}, {"frequency_cm-1": 125, "symmetry": "Au", "relative_intensity": null, "raman_active": false, "kinetic_energy": "Mn 83%, F 17%"}, {"frequency_cm-1": 131, "symmetry": "B1g", "relative_intensity": null, "raman_active": true, "kinetic_energy": "K 57%, F 43%"}, {"frequency_cm-1": 134, "symmetry": "Ag", "relative_intensity": null, "raman_active": true, "kinetic_energy": "K 93%"}, {"frequency_cm-1": 135, "symmetry": "B3u (∥ a)", "relative_intensity": 4, "raman_active": false, "kinetic_energy": "F 61%, K 33%"}, {"frequency_cm-1": 137, "symmetry": "B1u (∥ c)", "relative_intensity": 0, "raman_active": false, "kinetic_energy": "F 91%"}, {"frequency_cm-1": 139, "symmetry": "Au", "relative_intensity": null, "raman_active": false, "kinetic_energy": "F 76%"}, {"frequency_cm-1": 143, "symmetry": "Ag", "relative_intensity": null, "raman_active": true, "kinetic_energy": "F 99%"}, {"frequency_cm-1": 146, "symmetry": "B1u (∥ c)", "relative_intensity": 6, "raman_active": false, "kinetic_energy": "F 66%, K 28%"}, {"frequency_cm-1": 156, "symmetry": "B3g", "relative_intensity": null, "raman_active": true, "kinetic_energy": "F 92%"}, {"frequency_cm-1": 159, "symmetry": "B3u (∥ a)", "relative_intensity": 1, "raman_active": false, "kinetic_energy": "F 73%, Mn 23%"}, {"frequency_cm-1": 169, "symmetry": "B2u (∥ b)", "relative_intensity": 0, "raman_active": false, "kinetic_energy": "F 58%, Mn 38%"}, {"frequency_cm-1": 169, "symmetry": "B2g", "relative_intensity": null, "raman_active": true, "kinetic_energy": "F 94%"}, {"frequency_cm-1": 171, "symmetry": "B1u (∥ c)", "relative_intensity": 6, "raman_active": false, "kinetic_energy": "F 82%"}, {"frequency_cm-1": 174, "symmetry": "B1g", "relative_intensity": null, "raman_active": true, "kinetic_energy": "F 62%, K 38%"}, {"frequency_cm-1": 177, "symmetry": "Au", "relative_intensity": null, "raman_active": false, "kinetic_energy": "F 64%, Mn 31%"}, {"frequency_cm-1": 183, "symmetry": "B3u (∥ a)", "relative_intensity": 9, "raman_active": false, "kinetic_energy": "F 72%, Mn 23%"}, {"frequency_cm-1": 185, "symmetry": "B2u (∥ b)", "relative_intensity": 57, "raman_active": false, "kinetic_energy": "F 58%, Mn 42%"}, {"frequency_cm-1": 187, "symmetry": "B3u (∥ a)", "relative_intensity": 45, "raman_active": false, "kinetic_energy": "F 58%, Mn 36%"}, {"frequency_cm-1": 192, "symmetry": "B1u (∥ c)", "relative_intensity": 61, "raman_active": false, "kinetic_energy": "F 64%, Mn 33%"}, {"frequency_cm-1": 216, "symmetry": "B2g", "relative_intensity": null, "raman_active": true, "kinetic_energy": "F 98%"}, {"frequency_cm-1": 221, "symmetry": "B3g", "relative_intensity": null, "raman_active": true, "kinetic_energy": "F 99%"}, {"frequency_cm-1": 225, "symmetry": "Ag", "relative_intensity": null, "raman_active": true, "kinetic_energy": "F 99%"}, {"frequency_cm-1": 242, "symmetry": "B2g", "relative_intensity": null, "raman_active": true, "kinetic_energy": "F 99%"}, {"frequency_cm-1": 255, "symmetry": "Au", "relative_intensity": null, "raman_active": false, "kinetic_energy": "Mn 97%", "motion": "stretches Mn–F"}, {"frequency_cm-1": 256, "symmetry": "B1u (∥ c)", "relative_intensity": 5, "raman_active": false, "kinetic_energy": "Mn 96%", "motion": "stretches Mn–F"}, {"frequency_cm-1": 258, "symmetry": "B2u (∥ b)", "relative_intensity": 4, "raman_active": false, "kinetic_energy": "Mn 96%", "motion": "stretches Mn–F"}, {"frequency_cm-1": 275, "symmetry": "B1u (∥ c)", "relative_intensity": 0, "raman_active": false, "kinetic_energy": "Mn 83%"}, {"frequency_cm-1": 279, "symmetry": "B3u (∥ a)", "relative_intensity": 0, "raman_active": false, "kinetic_energy": "Mn 81%"}, {"frequency_cm-1": 311, "symmetry": "B1g", "relative_intensity": null, "raman_active": true, "kinetic_energy": "F 100%", "motion": "stretches Mn–F"}, {"frequency_cm-1": 311, "symmetry": "B3g", "relative_intensity": null, "raman_active": true, "kinetic_energy": "F 100%", "motion": "stretches Mn–F"}, {"frequency_cm-1": 311, "symmetry": "Ag", "relative_intensity": null, "raman_active": true, "kinetic_energy": "F 100%", "motion": "stretches Mn–F"}, {"frequency_cm-1": 314, "symmetry": "B3u (∥ a)", "relative_intensity": 0, "raman_active": false, "kinetic_energy": "Mn 67%, F 33%"}, {"frequency_cm-1": 395, "symmetry": "B2u (∥ b)", "relative_intensity": 0, "raman_active": false, "kinetic_energy": "F 84%, Mn 16%", "motion": "stretches Mn–F"}, {"frequency_cm-1": 396, "symmetry": "Au", "relative_intensity": null, "raman_active": false, "kinetic_energy": "F 83%, Mn 17%", "motion": "stretches Mn–F"}, {"frequency_cm-1": 398, "symmetry": "B3u (∥ a)", "relative_intensity": 100, "raman_active": false, "kinetic_energy": "F 85%, Mn 15%", "motion": "stretches Mn–F"}, {"frequency_cm-1": 399, "symmetry": "Au", "relative_intensity": null, "raman_active": false, "kinetic_energy": "F 84%, Mn 16%", "motion": "stretches Mn–F"}, {"frequency_cm-1": 400, "symmetry": "B2u (∥ b)", "relative_intensity": 99, "raman_active": false, "kinetic_energy": "F 85%, Mn 15%", "motion": "stretches Mn–F"}, {"frequency_cm-1": 402, "symmetry": "B1u (∥ c)", "relative_intensity": 97, "raman_active": false, "kinetic_energy": "F 85%, Mn 15%", "motion": "stretches Mn–F"}, {"frequency_cm-1": 434, "symmetry": "B1g", "relative_intensity": null, "raman_active": true, "kinetic_energy": "F 98%", "motion": "stretches Mn–F"}, {"frequency_cm-1": 471, "symmetry": "B2g", "relative_intensity": null, "raman_active": true, "kinetic_energy": "F 100%", "motion": "stretches Mn–F"}, {"frequency_cm-1": 500, "symmetry": "B3g", "relative_intensity": null, "raman_active": true, "kinetic_energy": "F 100%", "motion": "stretches Mn–F"}]}, "ground_state": {"method": "r²SCAN+U", "program": "dft", "energy_above_hull_meV_per_atom": 0, "magnetic_order": "antiferromagnetic"}, "notes_on_the_results": {"notes": ["The second strongest line, at 400 cm⁻¹, is 99% as strong as the strongest, so a small error could make them change places.", "The Born charges, as means over directions and each element's atoms, are 1.18 for K, 2.33 for Mn and −1.17 for F. A line's dipole needn't follow from the mean Born charges, since their principal values run from −1.74 to −0.87 for F."]}, "run_times": {"this_property": ["r²SCAN+U finite-difference Γ-point phonons with their ground state (20 atoms, 36 k-points, spin-polarised): 5.8 min on 16 vCPUs (Intel Xeon).", "r²SCAN+U single point with Berry-phase polarisation, 18 runs (20 atoms, 48 k-points, spin-polarised): 8 to 26 s each on 16 vCPUs, summing to 4.3 min.", "HSE06 single point (20 atoms, 8 k-points, spin-polarised): 30 s on 16 vCPUs (Intel Xeon).", "HSE06 DFPT permittivity and Born charges with their ground state (20 atoms, 8 k-points, further k-points of its own for the field's response, spin-polarised): 9.6 min on 16 vCPUs (Intel Xeon).", "Together these used 5.4 vCPU-hours."]}}